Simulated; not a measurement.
{"formula": "Na3MoO3N", "space_group": "Pmn2_1", "property": "quasiparticle band gap", "method": {"name": "G₀W₀ from r²SCAN, without phonons or spin–orbit coupling, but for the values that name the coupling", "program": "dft", "known_error": "In our tests on 47 oxides of early transition metals, G₀W₀ from r²SCAN was nearly always too wide: by 0.3 eV on average against ten band gaps, and by 1.2 against 37 edges of absorption. With Ti, V or Cr that is probably partly because our basis is incomplete."}, "notes": ["For the gap with spin–orbit coupling, each band edge is moved as the coupling moves it in r²SCAN.", "Excitons absorb light below this gap: by some tens of meV in a covalent semiconductor, by up to several tenths of an eV in an oxide, and by 1 to 4 eV where molecular ions or separate groups, such as NO₂⁻ or VO₄³⁻, hold them.", "The DFT code gives the quasiparticle levels, and our own scripts extrapolate them in plane waves and k-points and interpolate them onto a denser mesh of k-points.", "Coordinates of k are in the reciprocal axes of the conventional cell."], "values": {"band_gap_eV": 6.13, "gap_type": "indirect", "valence_top_at": "near k = (0, 0.5, 0.3)", "conduction_bottom_at": "Γ", "least_direct_gap_eV": 6.3, "least_direct_gap_at": "Γ", "numerical_error_eV": 0.08, "quasiparticle_weight_at_valence_top": 0.77, "quasiparticle_weight_at_conduction_bottom": 0.85, "gap_between_the_same_states_in_r²SCAN_eV": 4.16, "gap_between_the_same_states_with_bare_exchange_eV": 11.8, "band_gap_with_spin_orbit_eV": 6.13, "least_direct_gap_with_spin_orbit_eV": 6.3}, "structure": {"cell": {"a": 7.281, "b": 6.204, "c": 5.554}, "sites": [["Na", "2a", 0, 0.1697, 0], ["Na", "4b", 0.2433, 0.329, 0.4977], ["Mo", "2a", 0, 0.8282, 0.4869], ["O", "2a", 0, 0.1101, 0.585], ["O", "4b", 0.208, 0.6875, 0.5868], ["N", "2a", 0, 0.8251, 0.1758]], "relaxed_in": "r²SCAN", "starting_structure": "a measured one from the Crystallography Open Database"}, "ground_state": {"method": "r²SCAN", "program": "dft", "energy_above_hull_meV_per_atom": 0, "band_gap_eV": 4.16, "magnetic_order": "none"}, "notes_on_the_results": {"notes": ["On 32 k-points, with the screening and the empty bands cut off at 100 eV, G₀W₀'s gap is an unconverged 5.62 eV. Extrapolating the mesh, from 16 and 32 points, changes that by 0.00 eV. Extrapolating the basis, by runs with harder PAW files and cutoffs of up to 260 eV on a coarser mesh, and by a remainder that is fitted to higher cutoffs in small cells, changes it by +0.52 eV. An edge lies between the mesh's points, where the correction is interpolated. The numerical error is about ±0.08 eV, mostly from the basis.", "Spin–orbit coupling changes r²SCAN's gap by under 0.02 eV."]}, "run_times": {"this_property": ["G₀W₀@r²SCAN quasiparticle energies with their ground state, 4 runs (16 atoms): from 9 s (2 k-points, 634 bands, 100 eV screening cutoff) to 99 s (16 k-points, 634 bands, 100 eV screening cutoff) on 4 vCPUs (Intel Xeon), summing to 2.9 min.", "G₀W₀@r²SCAN quasiparticle energies with their ground state, 2 runs (16 atoms): 20 s (2 k-points, 2,452 bands, 260 eV screening cutoff) and 89 s (32 k-points, 634 bands, 100 eV screening cutoff) on 16 vCPUs.", "r²SCAN single point with band energies, 2 runs (16 atoms, 36 k-points): 12 s (bands at 2 k-points) and 13 s (bands at 7 k-points) on 4 vCPUs (Intel Xeon).", "r²SCAN+SOC single point with band energies (16 atoms, 36 k-points, with a search for the band edges over many further k-points): 23 s on 16 vCPUs (Intel Xeon).", "Together these used 49 vCPU-minutes."]}}